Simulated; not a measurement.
{"formula": "Ba2Se", "space_group": "P-3m1", "property": "magnetic ground state among collinear orders", "method": {"name": "r²SCAN+rVV10", "program": "dft", "known_error": "On metals with no moment on V to Ni or in an f shell in our tests, it told rightly whether a magnet has a net moment or is an antiferromagnet in 4 of 7, gave moments to 7 of 18 that have no magnetic order, and made weak magnets' moments several times too large. Its competing phases and elements may have used any of our builds. Put on one zero, their energies agreed within 0.13 meV per atom in nine of ten, but about one magnetic run in fifty ended in another state."}, "notes": ["The moments are spins alone, and a site's is that within a sphere whose radius is about 0.4 of its atom's shortest bond.", "The polarisation is averaged over about 0.1 eV.", "r²SCAN+rVV10 can give a metal moments that are too large, or that the real one lacks, and can choose the wrong order."], "caution": "Some of these results are doubtful; see the notes after them.", "structure": {"cell": {"a": 4.624, "c": 7.82}, "sites": [["Ba", "2d", "1/3", "2/3", 0.2448], ["Se", "1a", 0, 0, 0]], "relaxed_in": "r²SCAN+rVV10", "starting_structure": "a calculated one from the Alexandria database"}, "values": {"magnetic_order": "ferrimagnetic", "kind_of_order_is_decided_in_this_method": true, "net_moment_μB_per_formula_unit": 0.1, "magnetisation_T": 0.008, "site_moments_μB": {"Ba": [0.05, -0.05]}, "spin_polarisation_at_fermi_level_percent": 28, "list_of_orders": [{"order": "parallel spins", "energy_meV_per_magnetic_atom": -43}, {"order": "weak moments", "energy_meV_per_magnetic_atom": -38}, {"order": "no moments", "energy_meV_per_magnetic_atom": 0}]}, "ground_state": {"method": "r²SCAN+rVV10", "program": "dft", "energy_above_hull_meV_per_atom": 85}, "notes_on_the_results": {"notes": ["By their coarse meshes of k-points, the list's energies can be several meV off.", "Spins are parallel out to 4.62 Å, and opposed in all of the Ba–Ba pairs at 4.67 Å and in all at 4.80 Å.", "This is the lowest state found from seven collinear starts. The list's distances and energies, per Ba, are from rougher runs with fewer k-points, on the structure relaxed from parallel spins. With the two compared states relaxed and with the full k-points, the best other state whose large spins aren't parallel lies 4.8 meV per Ba higher.", "In its magnetic order, a distortion shifts atoms by up to 0.03 Å, which is averaged out in the structure that is given. Before that averaging, half of Ba has 3 Se at 3.32 Å and half has 3 Se at 3.25 Å.", "It isn't a half-metal: the minority spin has a gap of 0.05 eV, but the Fermi level lies 0.13 eV below it."]}}